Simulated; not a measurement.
{"formula": "BaZrO3", "space_group": "Pm-3m", "property": "point defect", "of": {"defect": "Dy on Ba's site"}, "method": {"name": "r²SCAN supercell at one k-point, searched from several starting structures in PBEsol, corrected for its size, and set against HSE06's band edges, with the 4f electrons of Dy held in the core, as many as Dy³⁺ has", "program": "VASP 6.6.1, with our DFT code for the band edges and the permittivity, and pydefect 0.10.1 for the correction", "known_error": "This sort of defect wasn't checked systematically, but donors' levels deeper than 0.1 eV were 0.4 eV from measured ones on average, and anion vacancies' 0.6 eV; any level at which the 4f shell of Dy gains or loses an electron is missing, and so is any charge that needs one; formation energies were 0.5 eV off for Schottky and Frenkel pairs, nearly all in halides, and a like calculation of neutral oxygen vacancies was 0.8 eV off."}, "notes": ["Charges from +1 to −1 were calculated, in a supercell of 60 atoms whose images lie 10.3 Å apart. There, at one mean-value k-point, away from Γ, VASP relaxed seven defect structures with PBEsol, and then, with r²SCAN, the best at each charge that the defect held. A relaxation stops, often at its first step in the second functional, once it is predicted to gain under 4 meV more in the first or 8 meV in the second, and that gain is counted. One that runs out of steps may have up to 50 meV left. The size correction (after Kumagai and Oba) uses a static permittivity of 54.", "The 4f electrons of Dy are held in the core, so any band edge, level or trapping that they would bring is left out.", "The remaining notes are on the crystal's structure and ground state.", "The gap in r²SCAN is typically 20 to 30% too narrow, by our tests."], "structure": {"cell": {"a": 4.205}, "sites": [["Ba", "1a", 0, 0, 0], ["Zr", "1b", 0.5, 0.5, 0.5], ["O", "3c", 0, 0.5, 0.5]], "relaxed_in": "r²SCAN", "starting_structure": "a measured one from the Crystallography Open Database"}, "values": {"host_band_gap_eV": 4.69, "stable_charges": [1, 0], "further_charges_may_be_stable": true, "transition_levels": [{"charges": "+1/0", "above_valence_band_eV": 4.69, "below_conduction_band_eV": 0.0, "kind": "shallow donor"}], "formation_energy_with_fermi_level_at_valence_band_top_eV": {"+1": -2.65, "0": 2.04}, "formation_energy_with_fermi_level_in_mid_gap_eV": -0.31, "growth_for_these_energies": {"favours_the_defect": "most", "chemical_potentials_from_elements_at_0_K_eV": {"Dy": -1.29, "Ba": -0.85}, "in_equilibrium_with": ["solid Dy₂O₃ from the Materials Project", "solid ZrO (structure by analogy)", "solid Dy₄Zr₃O₁₂ (structure by analogy)"]}}, "ground_state": {"method": "r²SCAN", "program": "our DFT code", "energy_above_hull_meV_per_atom": 0, "magnetic_order": "none"}, "notes_on_the_results": {"notes": ["Aligned by the mean electrostatic potential, HSE06's valence-band top lies 0.72 eV below r²SCAN's, and its conduction-band bottom 0.28 eV above r²SCAN's, whose gap is 3.68 eV with the supercell's settings. Unless it is said below, a deep level stays put while those edges move, so its depth changes by that edge's shift.", "The level (+1/0) is shallow: no deeper state of its electron was found by a search that began in PBEsol, and a hydrogen-like model with a calculated band mass of 0.69 free-electron masses binds it by under 0.01 eV.", "At a charge of +1, it has 6 O at 2.29 to 2.53 Å, where Ba had 12 O at 2.97 Å, and lies 0.7 Å off the site.", "O₂ is taken as no richer than at 1000 K and 1 bar, and all else is at 0 K. With the Fermi level less than 2.65 eV above the valence-band top its energy is below zero, so it would form until it had pushed the Fermi level back.", "A DX centre isn't ruled out, since the search has missed that deep state of charge −1 in other such donors. Places off the site weren't searched at a charge of +1, and so small an ion may lie lower at one. Only the nearest neighbours are listed, so longer bonds may be left out. HSE06 often makes so wide a gap too narrow, by a few tenths of an eV or, in the widest, by over 2 eV, so levels may lie further from one edge or both than is given, and one just inside the true gap may be missed. The edges' error also passes into the formation energies of charged states, and of those with a shallow or localised carrier."]}, "run_times": {"this_property": ["Our DFT code, r²SCAN single point (5 atoms, 128 k-points): 2 s on 4 vCPUs (AMD EPYC).", "Our DFT code, HSE06 single point with band energies (5 atoms, 5×5×5 k-mesh, bands at 1 k-point): 8 s on 16 vCPUs (AMD EPYC).", "Our DFT code, r²SCAN single point with band energies (5 atoms, 256 k-points, bands at 4 k-points): 4 s on 4 vCPUs (AMD EPYC).", "Our DFT code, r²SCAN DFPT Γ-point phonons, permittivity and Born charges with their ground state (5 atoms, 128 k-points, 128-point k-mesh for the density and further k-points of its own for the field's response): 17 s on 4 vCPUs (AMD EPYC).", "pydefect, finite-size charge corrections, 10 runs: 2 s each on 4 vCPUs, summing to 20 s.", "Its runs, timed or not, include those on the perfect crystal, and any on an element, but not those behind its hull of competing phases."]}}